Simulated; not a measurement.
{"formula": "Ba4CaMn2MoO12", "space_group": "R3m", "property": "orbital make-up of the electronic states", "method": {"name": "r²SCAN+U (U = 1.7 eV on Mn and 2.7 eV on Mo), with Löwdin's projections of the states", "program": "our DFT code", "known_error": "In our tests on eleven compounds of Cr to Ni, VASP's U, which acts on other orbitals than our DFT code's, gave the d states 1 to 9 points more of the valence edge, in one made the lowest empty state another band's, and moved the d states' centre up by up to 0.4 eV and the anion's p down by up to 0.6 in the five where those were compared, while another choice of orbitals often changes a share by 10 to 60% of itself."}, "notes": ["Our DFT code projects the states on free atoms' orbitals, made orthogonal by Löwdin's method, and our own script averages over energy, so counts and shares are approximate.", "A shell's centre is the mean energy of the middle 80% of its filled states, over all its element's atoms, and its marks are the means around their 10% and 90% points. Its count includes its share of the bonds, so a formally empty shell has one too.", "What a shell has below the lowest energy that is counted, as in the 2s bands of N, O and F, is left out, so its count can be short.", "Energies are from the valence-band top, and states are counted down to −12 eV, or −17 for Ba 5p. A shell may have gaps between its marks, so its centre is a mean and needn't be a level. Weight in a distant band can pull a mark far out, and the centre too.", "The U lowers the filled states of the shell that it acts on and raises the empty ones, so these figures depend on its size.", "The shares of the highest filled and the lowest empty state are means over any states that are degenerate with them. Those within 0.3 eV can differ, since a flatter band nearby can outweigh that state.", "The rest of the states lies in shells that aren't named, such as most elements' outer s, or in no orbital, as between the atoms. Most metals' empty p shells aren't projected on, so their neighbours' counts and shares take in part of that weight.", "The empty d shells of Ba and Ca are projected on for the shares, and not for the counts.", "The d shells of Ba and Ca are wide enough to take in part of the neighbours' states, so their weight in the filled states can be too high.", "These states are calculated without spin–orbit coupling, which would split Ba 5p.", "The remaining notes are on the crystal's structure and ground state.", "In our tests on oxides, the gap in r²SCAN with a U missed measured ones by 0.5 eV on average, and was about as often too wide as too narrow.", "r²SCAN+U can choose the wrong magnetic order, or give one to a crystal that really has none."], "values": {"filled_shells": {"Ba 5p": {"electrons_per_atom": 5.9, "centre_eV": -11.0, "lower_mark_eV": -11.4, "upper_mark_eV": -10.2}, "Mn 3d": {"electrons_per_atom": 4.8, "centre_eV": -3.45, "lower_mark_eV": -5.2, "upper_mark_eV": -0.7}, "Mo 4d": {"electrons_per_atom": 3.3, "centre_eV": -4.97, "lower_mark_eV": -5.4, "upper_mark_eV": -3.9}, "O 2p": {"electrons_per_atom": 5.1, "centre_eV": -2.28, "lower_mark_eV": -4.7, "upper_mark_eV": -0.5}}, "shares_within_0.3_eV_of_the_valence_band_top_percent": {"O 2p": 82, "Mn 3d": 11, "Ba 5d": 3, "Ca 3d": 1, "the rest": 3}, "shares_within_0.3_eV_of_the_conduction_band_bottom_percent": {"Mo 4d": 52, "O 2p": 29, "Mn 3d": 8, "Ba 5d": 5, "Ca 3d": 2, "the rest": 4}, "shares_of_the_highest_filled_state_percent": {"O 2p": 99, "the rest": 1}, "shares_of_the_lowest_empty_state_percent": {"Mo 4d": 55, "O 2p": 26, "Mn 3d": 6, "Ba 5d": 6, "Ca 3d": 2, "the rest": 5}}, "structure": {"cell": {"a": 5.85, "c": 29.124}, "sites": [["Ba", "3a", 0, 0, 0], ["Ba", "3a", 0, 0, 0.1431], ["Ba", "3a", 0, 0, 0.4052], ["Ba", "3a", 0, 0, 0.5727], ["Ca", "3a", 0, 0, 0.2801], ["Mn", "3a", 0, 0, 0.6873], ["Mn", "3a", 0, 0, 0.7736], ["Mo", "3a", 0, 0, 0.8651], ["O", "9b", 0.1469, 0.8531, 0.7344], ["O", "9b", 0.1581, 0.8419, 0.8947], ["O", "9b", 0.182, 0.818, 0.32], ["O", "9b", 0.1882, 0.8118, 0.4832]], "relaxed_in": "r²SCAN+U (U = 1.7 eV on Mn and 2.7 eV on Mo)", "starting_structure": "a calculated one from the Materials Project"}, "ground_state": {"method": "r²SCAN+U", "program": "our DFT code", "energy_above_hull_meV_per_atom": 11, "magnetic_order": "antiferromagnetic"}, "notes_on_the_results": {"notes": ["The highest energy at which Ba 5p holds most of the states is −10.59 eV, and the next band begins 4.80 eV above that."]}, "run_times": {"this_property": ["Our DFT code, r²SCAN+U single point with density of states, 2 runs (40 atoms, 75 k-points, 600-point k-mesh for the density of states, spin-polarised): 11 to 21 min each on 16 vCPUs (AMD EPYC).", "Of these, the runs added for the analysis of the shells (methods run: r²SCAN+U) used 3.0 vCPU-hours.", "Of these, the runs added for the analysis of the band edges (methods run: r²SCAN+U) used 5.5 vCPU-hours.", "A calculation may also rest on runs that weren't added for it."]}}